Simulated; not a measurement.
{"reaction": "[Au(NH₂OH)(H₂O)]⁺ ⇌ [Au(NH₂OH)(OH)] + H⁺", "what": "Loss of a proton from Au(I) with 1 × hydroxylamine, at a net charge of +1", "ligand": {"name": "hydroxylamine", "as_a_neutral_molecule": "NH₂OH", "SMILES_without_its_movable_protons,_and_with_its_donors_numbered": "[NH2:1][O-:2]"}, "about": "An equilibrium in water at 25 °C and infinite dilution, of the sort that decides what wet etches, cleans and polishes dissolve and keep in solution. A complex here has one central atom, and is given in its lowest form found, with whatever number of bound waters that has. Ions and ligands are crossed to fill series, so many of these species would really precipitate, polymerise or react further, or form too slowly to be seen, and none of that is considered.", "series": ["Loss of a proton from M(I) with 1 × hydroxylamine, at a net charge of +1", "Loss of a proton from Au(I) with 1 × L, at a net charge of +1", "Loss of a proton from Au(I) with n × hydroxylamine, at a net charge of +1", "Loss of a proton from Au(I) with 1 × hydroxylamine, at a net charge of q"], "method": {"solvent": "There are two models of the water, both inside a continuum. The fuller one gives each solute 12 explicit outer waters, beyond any that are bound to its centre. The other has no outer waters. The continuum has no hydrogen bonds, and hydrates small or highly charged ions too weakly, so without outer waters a reaction that neutralises charge is often too favourable by many powers of ten.", "structures": "The learned potential OrbMol-v2, with a cheap continuum and corrections from DFT, searched the number of bound waters, the donors, the protons' places, the shape and the conformation. The lowest forms were then relaxed in B3LYP-D4 by PySCF, in C-PCM water with SMD's radii, with def2-SVP on H to F, def2-TZVP on heavier atoms (less the main groups' f functions), and diffuse functions on N, chalcogens and halogens. They were ranked by their free energy in ωB97M-V, the main method, less 8 kJ/mol for each bound water, which is our estimate of its gain from outer waters. The lowest was given outer waters, as were any close second and any likely form with one or two more bound waters, which may last only among outer ones. The lowest of those was then taken, by that method and the potential's vibrations, or by DFT's own where those were in doubt. It's used in every method. The model with no outer waters uses the form from which that cluster was begun, which needn't be its own lowest. Except under its clusters, a species is described below as it is with no outer waters.", "outer_waters": "The learned potential searched about 250 arrangements of the outer waters on that form, and B3LYP-D4 relaxed the whole of the likeliest cluster in which the solute keeps its protons and ligands. Its vibrations are from one-sided differences of DFT's forces, less the potential's estimate of their anharmonic error. A solute X has the chemical potential of X(H₂O)₁₂, less that of (H₂O)₁₂ at a twelfth of the liquid's concentration. One minimum so stands for the liquid's many arrangements. Bound waters may come off as it relaxes, which leaves more than 12 outer ones, and those further ones are subtracted at water's own chemical potential. The solute's conformation isn't searched again among the waters, so it may keep an inner hydrogen bond that they would really open. A free ligand, or an ion with only water's ligands, usually has the mean of two or three independent searches. Any CCSD(T) value with outer waters is ωB97M-V's, plus what CCSD(T) changes in the reaction without them, in which each proton is for this counted as H₃O⁺ less H₂O. There is none if a species has another form among the waters.", "free_energies": "All methods share the terms for nuclear motion: a rigid rotor with B3LYP-D4's unscaled harmonic vibrations, from differences of its forces, with Grimme's free-rotor entropy for modes under about 100 cm⁻¹. Small imaginary wavenumbers, which waters' nearly free turns often give, count as real. The terms include the spin's multiplicity and the symmetry number, which for a complex and its clusters is that of its donors on the nearest ideal polyhedron, halved if it's chiral and its ligand isn't. A linear complex has the whole molecule's, if that is larger. Other forms, conformers and orbital degeneracy aren't counted. Solutes are at 1 mol/L, and water is the pure liquid.", "energies": "Final energies are single points by PySCF, in the def2-TZVPD basis with density fitting, in SMD's continuum of water at 25 °C, with SMD18's radii for Br and I and at least 2 Å for each metal. Elements past Kr have def2's scalar-relativistic core potentials, and there is no other relativity, no spin–orbit coupling and no counterpoise correction. The second continuum is C-PCM, with 1.2 times the van der Waals radii (1.32 Å for H, and at least 2.4 Å for metals) and no surface tensions. The values in a vacuum are on the same structures. There most ions with two or more negative charges don't bind their last electrons, which only the basis holds in. CCSD(T) is a composite estimate of its basis limit in a vacuum, with ωB97M-V's solvation energy added: Hartree–Fock in quadruple zeta, MP2's correlation extrapolated from triple and quadruple zeta (both by PySCF), and Psi4's DLPNO-CCSD(T) less its local MP2 in triple zeta, with its normal cut-offs, but for a tight one on pairs and looser ones on triples. The bases are jun-cc-pV(n+d)Z for H, B to F and Al to Cl, cc-pwCVnZ for the d block, and aug-cc-pwCVnZ less its highest diffuse shell for the heavier p block, with core potentials from Cu on. The d block's outer cores and the heavier p block's d shells are correlated, and other cores are frozen. On 14 small reactions of ours, the local approximation was 0.014 eV (0.6% of their mean size) from canonical CCSD(T) on average, and at most 0.04 eV (3%), and bound every complex a little too weakly.", "water": "With outer waters, a water molecule's chemical potential is the step from (H₂O)₁₂ to (H₂O)₁₃, by the means of about 16 searches of each. Without them, it's that of one molecule in the continuum, at 55.34 mol/L.", "protons": "With outer waters, the proton's chemical potential is calculated, as the step from (H₂O)₁₂ to H⁺(H₂O)₁₂. Without them it isn't calculated: its hydration free energy is −1112.5 kJ/mol, which Tissandier and colleagues derived from measurements (as given by Kelly, Cramer and Truhlar, J. Phys. Chem. B 111, 408).", "properties": "Charges, spins and Wiberg's bond orders are of ωB97M-V's orbitals in SMD, in intrinsic atomic orbitals that are built on the free atoms' Hartree–Fock orbitals. The frontier levels are that calculation's too, where the lowest empty one is often a diffuse state, and the dipole is about the centre of mass.", "tests": "Of 464 species that were searched again with twice the starts, 13 came out over 14 kJ/mol lower with outer waters, which is 2.5 powers of ten in a constant, and 13 as much higher. The largest fall was 25 kJ/mol. Of 925 searches of outer waters on ions that had several, 1 ended over 25 kJ/mol above their middle one, or the lower of two. Such a stray is left out, but wouldn't be noticed in a complex with a ligand, which nearly always has only one. In 189 reactions with no outer waters, ωB97M-V/def2-QZVPPD was 2.9 kJ/mol from the main method on average (4.2% of their free energies' mean size). In 189 reactions with no outer waters, ωB97M-V by Psi4 was 0.9 kJ/mol from the main method on average (1.3% of their free energies' mean size).", "runs": "The runs below include those on rival forms, whose warnings needn't apply to the forms that are used."}, "results": [{"model": "with 12 outer waters", "equation": "[Au(NH₂OH)(H₂O)]⁺ ⇌ [Au(NH₂OH)(OH)] + H⁺", "known_error": "Against 183 pKa values of complexes and oxoacids that were measured, or follow from measured constants, ωB97M-V's values with 12 outer waters were 1.6 powers of ten off on average (26% of their mean size), with a mean error of −0.3. The other methods' average misses were: PBE0-D3(BJ) 2.2, r²SCAN-D4 2.6, CCSD(T) 2.1 (on 81). Between like-charged cases that differ only in the ion or the ligand, the 1548 changes were off by 55% of their measured mean size, and 90% of the 1221 of a power of ten or more had the right sign. Within one oxidation state, the 563 changes were off by 80% of their measured mean size, and 85% of the 362 of a power of ten or more had the right sign. The check of ωB97M-V, whose marks were 2 powers of ten, 50% and 85%, was missed. For the 50 with this case's charges, the mean error was −0.1, with a standard deviation of 2.5. Too few have this ion or this ligand to give an error for those.", "scatter": "Independent searches of one solute's outer waters scatter by about 6 kJ/mol, which here is a standard deviation of about 1.4 in the value.", "pKa": {"ωB97M-V": 6.6, "PBE0-D3(BJ)": 5.0, "r²SCAN-D4": 4.8, "CCSD(T)": 5.4}, "agreement": "The 4 methods agree in sign, and span 1.8, or 27% of ωB97M-V's value. They share the structures and the model of the water, whose errors aren't in that spread."}, {"model": "with no outer waters", "equation": "[Au(NH₂OH)(H₂O)]⁺ ⇌ [Au(NH₂OH)(OH)] + H⁺", "known_error": "Against 184 pKa values of complexes and oxoacids that were measured, or follow from measured constants, ωB97M-V's values with no outer waters were 3.7 powers of ten off on average (61% of their mean size), with a mean error of −1.6. The other methods' average misses were: PBE0-D3(BJ) 3.7, r²SCAN-D4 3.6, LC-ωPBE-D3(BJ) 3.8, CCSD(T) 4.3 (on 98). Between like-charged cases that differ only in the ion or the ligand, the 1583 changes were off by 91% of their measured mean size, and 87% of the 1256 of a power of ten or more had the right sign. Within one oxidation state, the 564 changes were off by 118% of their measured mean size, and 85% of the 363 of a power of ten or more had the right sign. The check of ωB97M-V, whose marks were 2 powers of ten, 50% and 85%, was missed. For the 50 with this case's charges, the mean error was −2.6, with a standard deviation of 3.1. Too few have this ion or this ligand to give an error for those.", "pKa": {"ωB97M-V": 2.4, "PBE0-D3(BJ)": 3.6, "r²SCAN-D4": 1.5, "LC-ωPBE-D3(BJ)": 4.8, "CCSD(T)": 2.7}, "agreement": "The 5 methods agree in sign, and span 3.3, or 138% of ωB97M-V's value. They share the structures and the model of the water, whose errors aren't in that spread.", "in_another_continuum": {"ωB97M-V in C-PCM": 1.0}}], "free_energy's_parts_kJ_per_mol": {"ωB97M-V energy in a vacuum": 972.6, "ωB97M-V SMD solvation": 205.6, "the protons' cited hydration": -1112.5, "B3LYP-D4 nuclear motion, with spin and symmetry": -52.3, "total with no outer waters": 13.4, "ωB97M-V change to the model with outer waters": 24.5, "total with 12 outer waters": 37.9}, "second_search": {"about": "The species were searched again, with twice the starts and other random numbers, and their outer waters once more. The record's other values are the first search's.", "equation": "[Au(NH₂OH)(H₂O)]⁺ ⇌ [Au(NH₂OH)(OH)] + H⁺", "ωB97M-V's pKa": {"with 12 outer waters": 5.0, "with no outer waters": 2.4}, "ωB97M-V_free_energy_above_the_first_search's_form_with_no_outer_waters_kJ_per_mol": {"[Au(NH₂OH)(H₂O)]⁺": -1.0, "[Au(NH₂OH)(OH)]": -0.9}}, "species": [{"species": "[Au(NH₂OH)(H₂O)]⁺", "spin": "singlet", "coordination_number": 2, "shape": "linear", "opposite_each_other": ["H₂O and amine N of NH₂OH"], "bonds_to_the_centre": [{"donor": "amine N of NH₂OH", "B3LYP-D4_lengths_Å": [2.043], "ωB97M-V_bond_orders": [0.45]}, {"donor": "H₂O", "B3LYP-D4_lengths_Å": [2.083], "ωB97M-V_bond_orders": [0.29]}], "ωB97M-V_charges_e": {"Au": 0.55, "NH₂OH": 0.26, "H₂O": 0.19}, "the_ligands'_movable_protons_are_on": {"O on N": 1}, "most_positive_proton": {"on": "O", "ωB97M-V_charge_e": 0.455, "B3LYP-D4_bond_length_Å": 0.975}, "ωB97M-V_levels_eV": {"highest filled": -10.12, "lowest empty": 0.639}, "ωB97M-V_dipole_D": 4.49, "ωB97M-V_SMD_solvation_energy_kJ_per_mol": -295.7, "CCSD_T1_diagnostic": 0.0125, "B3LYP-D4_zero_point_energy_kJ_per_mol": 180.8, "symmetry_number": 1, "searched": {"relaxations by the learned potential": 176, "constitutions ranked by DFT": 11, "forms that DFT began to relax": 8}, "B3LYP-D4_harmonic_wavenumbers_cm⁻¹": "96 124 157 264 285 432 515 587 720 773 1005 1266 1320 1434 1589 1594 3413 3479 3689 3707 3775", "B3LYP-D4_atoms_Å": "Au 0.000 0.000 0.000; N 1.170 1.219 -1.149; O 0.629 1.450 -2.436; H 2.104 0.800 -1.257; H 1.292 2.126 -0.677; O -1.215 -1.236 1.156; H -0.822 -2.113 1.322; H -1.414 -0.862 2.034; H 1.258 2.036 -2.899", "its_clusters_with_outer_waters": [{"hydrogen_bonds_given_to_the_outer_waters": 5, "hydrogen_bonds_taken_from_them": 1, "ωB97M-V_charge_on_them_e": 0.34, "B3LYP-D4_bonds_to_the_centre_Å": {"amine N of NH₂OH": [2.037], "H₂O": [2.071]}, "ωB97M-V_chemical_potential_less_that_with_no_outer_waters_kJ_per_mol": -16.0}], "the_first_cluster's_B3LYP-D4_atoms_Å": "Au 0.000 0.000 0.000; N 1.152 1.123 -1.249; O 0.386 1.783 -2.252; H 1.818 0.484 -1.728; H 1.720 1.840 -0.761; O -1.174 -1.206 1.207; H -1.862 -1.623 0.607; H -0.615 -1.962 1.553; H 1.049 2.053 -2.966; O 2.956 -0.751 -2.607; H 2.628 -1.531 -2.101; H 2.468 -0.737 -3.463; O 2.171 2.243 -4.139; H 2.024 1.370 -4.573; H 3.018 2.133 -3.652; O 3.186 3.007 -0.393; H 3.617 2.823 0.455; H 3.737 2.545 -1.067; O -0.970 -0.310 -3.573; H -0.542 0.418 -3.070; H -0.765 -1.138 -3.079; O 4.337 1.595 -2.469; H 5.271 1.539 -2.721; H 4.000 0.668 -2.444; O 1.524 -0.331 -4.928; H 1.604 -0.820 -5.780; H 0.586 -0.399 -4.646; O -0.624 -2.744 -2.241; H -1.409 -2.707 -1.645; H -0.791 -3.482 -2.847; O -3.455 -0.207 -2.302; H -2.613 -0.165 -2.818; H -3.519 0.651 -1.856; O 0.328 -3.227 2.073; H 1.157 -2.914 2.471; H 0.610 -3.768 1.318; O -2.796 -2.210 -0.620; H -3.141 -1.470 -1.191; H -3.548 -2.790 -0.428; O 1.772 -1.695 -7.318; H 2.153 -1.141 -8.018; H 2.373 -2.454 -7.255; O 1.889 -2.833 -1.112; H 1.815 -2.460 -0.220; H 0.965 -2.827 -1.460"}, {"species": "[Au(NH₂OH)(OH)]", "spin": "singlet", "coordination_number": 2, "shape": "linear", "opposite_each_other": ["OH and amine N of NH₂OH"], "bonds_to_the_centre": [{"donor": "amine N of NH₂OH", "B3LYP-D4_lengths_Å": [2.066], "ωB97M-V_bond_orders": [0.39]}, {"donor": "OH", "B3LYP-D4_lengths_Å": [2.005], "ωB97M-V_bond_orders": [0.44]}], "ωB97M-V_charges_e": {"Au": 0.47, "NH₂OH": 0.23, "OH": -0.69}, "the_ligands'_movable_protons_are_on": {"O on N": 1}, "most_positive_proton": {"on": "O", "ωB97M-V_charge_e": 0.427, "B3LYP-D4_bond_length_Å": 0.973}, "ωB97M-V_levels_eV": {"highest filled": -9.547, "lowest empty": 1.064}, "ωB97M-V_dipole_D": 8.35, "ωB97M-V_SMD_solvation_energy_kJ_per_mol": -90.1, "CCSD_T1_diagnostic": 0.0147, "B3LYP-D4_zero_point_energy_kJ_per_mol": 146.6, "symmetry_number": 1, "searched": {"relaxations by the learned potential": 176, "constitutions ranked by DFT": 12, "forms that DFT began to relax": 9}, "B3LYP-D4_harmonic_wavenumbers_cm⁻¹": "117 134 160 204 275 498 535 680 850 983 1244 1316 1445 1598 3435 3500 3745 3784", "B3LYP-D4_atoms_Å": "Au 0.000 0.000 0.000; N 0.034 1.646 1.248; O -1.214 2.207 1.647; H 0.523 2.423 0.787; H 0.559 1.446 2.109; O -0.012 -1.559 -1.261; H -0.002 -2.367 -0.724; H -1.836 1.460 1.688", "its_clusters_with_outer_waters": [{"hydrogen_bonds_given_to_the_outer_waters": 3, "hydrogen_bonds_taken_from_them": 3, "ωB97M-V_charge_on_them_e": -0.04, "B3LYP-D4_bonds_to_the_centre_Å": {"amine N of NH₂OH": [2.049], "OH": [2.035]}, "ωB97M-V_chemical_potential_less_that_with_no_outer_waters_kJ_per_mol": 1.5}], "the_first_cluster's_B3LYP-D4_atoms_Å": "Au 0.000 0.000 0.000; N -0.450 1.962 0.381; O -1.813 2.300 0.613; H -0.106 2.619 -0.347; H 0.066 2.214 1.242; O 0.542 -1.927 -0.366; H -0.102 -2.499 0.082; H -2.362 1.705 0.015; O -3.272 0.770 -0.959; H -3.494 -0.051 -0.494; H -2.759 0.482 -1.759; O 2.675 -1.922 1.304; H 1.909 -1.996 0.670; H 2.851 -2.827 1.601; O -0.124 4.130 3.625; H -0.962 3.598 3.594; H -0.117 4.580 4.483; O 0.473 5.528 1.292; H 0.220 5.055 2.120; H -0.123 6.290 1.249; O -0.121 -2.023 -2.970; H 0.141 -2.054 -2.006; H -0.532 -2.881 -3.151; O 1.581 2.347 2.422; H 1.088 2.917 3.053; H 1.678 1.452 2.826; O -1.857 0.091 -3.178; H -1.256 -0.696 -3.113; H -2.426 -0.087 -3.942; O 1.874 -0.235 3.336; H 2.177 -0.851 2.621; H 2.532 -0.328 4.042; O -2.329 2.578 3.295; H -2.221 1.721 3.736; H -2.211 2.387 2.334; O 0.541 4.170 -1.164; H 1.481 3.898 -1.288; H 0.532 4.671 -0.317; O 3.151 3.256 -1.388; H 3.758 3.833 -1.875; H 3.438 3.319 -0.441; O 3.798 3.371 1.266; H 2.995 3.023 1.734; H 3.884 4.289 1.564"}], "run_times": ["a search by a learned potential (OrbMol-v2, with a cheap continuum), with single points and forces by B3LYP-D4 in C-PCM water in PySCF, 2 runs (11 to 12 atoms): 87 to 126 s each on 8 vCPUs (AMD EPYC).", "relaxation of the likeliest forms by B3LYP-D4 in C-PCM water, in PySCF, 5 runs (3 to 12 atoms): 17 to 548 s each on 4 vCPUs (AMD EPYC).", "a search by a learned potential (OrbMol-v2, with a cheap continuum), with single points by B3LYP-D4 in C-PCM water in PySCF (3 atoms): 18 s on 8 vCPUs (AMD EPYC).", "vibrations by B3LYP-D4 in C-PCM water, in PySCF, 7 runs (3 to 9 atoms): 5 to 130 s each on 4 vCPUs (AMD EPYC, Intel Xeon).", "def2-TZVPD single points in PySCF, in four functionals in SMD water, and in ωB97M-V also in C-PCM and a vacuum, 18 runs (3 to 9 atoms): 11 to 132 s each on 4 vCPUs (AMD EPYC, Intel Xeon).", "a search for forms with more bound waters by a learned potential (OrbMol-v2, with a cheap continuum), with single points by B3LYP-D4 in C-PCM water in PySCF, 4 runs (11 to 12 atoms): 18 to 34 s each on 8 vCPUs (AMD EPYC, Intel Xeon).", "a search of outer waters by a learned potential (OrbMol-v2, with a cheap continuum), 4 runs (44 to 45 atoms): 428 to 603 s each on 32 vCPUs (AMD EPYC, Intel Xeon).", "relaxation with outer waters by B3LYP-D4 in C-PCM water, in PySCF, 4 runs (44 to 45 atoms): 397 to 657 s each on 16 vCPUs (AMD EPYC, Intel Xeon).", "vibrations with outer waters by B3LYP-D4 in C-PCM water, in PySCF, 4 runs (44 to 45 atoms): 1,541 to 2,629 s each on 32 vCPUs (AMD EPYC, Intel Xeon).", "def2-TZVPD single points in PySCF, in three functionals in SMD water, 4 runs (44 to 45 atoms): 537 to 695 s each on 16 vCPUs (AMD EPYC, Intel Xeon).", "relaxation of the likeliest forms by B3LYP-D4 in C-PCM water, in PySCF, 3 runs (8 to 9 atoms): 42 to 107 s each on 8 vCPUs (AMD EPYC).", "a search by a learned potential (OrbMol-v2, with a cheap continuum), with single points and forces by B3LYP-D4 in C-PCM water in PySCF, 2 runs (11 to 12 atoms): 105 to 110 s each on 16 vCPUs (AMD EPYC)."]}